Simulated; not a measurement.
{"formula": "PtGeS4", "space_group": "P2/m", "property": "refractive index and optical absorption", "method": {"name": "r²SCAN+rVV10 by independent particles, moved to HSE06's gap, without excitons, local fields, phonons or spin–orbit coupling", "program": "dft", "known_error": "In our tests on 54 crystals with direct gaps over 1.2 eV, it missed the refractive index measured below the gap by 3% on average, while Abbe numbers were about a quarter too high, and absorption near the edge was often only half the measured."}, "notes": ["Local fields would lower the index and the absorption most for light polarised perpendicular to its layers. In our tests on four layered semiconductors, that index less the one within the layers was 0.2 to 0.6 too high, so a large birefringence may be half the real one, and a small one many times too small or of the wrong sign. If p, d or f levels of Pt form a band edge, spin–orbit coupling mixes them, which can brighten a weak or forbidden transition, though not one that parity forbids, and can shrink the spread between polarisations.", "The onsets share the error of HSE06's gap. In our tests on nine compounds of Pd, Pt or Ir without moments, none an oxide, fluoride or chloride, HSE06 missed the measured gap by 0.3 eV on average, either way.", "Coordinates of k are in the reciprocal axes of the conventional cell.", "The remaining notes are on the crystal's structure and ground state.", "The gap in r²SCAN+rVV10 is typically 20 to 30% too narrow, by our tests."], "caution": "The crystal's structure or ground state is in some doubt; see the notes after the results.", "structure": {"cell": {"a": 5.992, "b": 3.482, "c": 5.601, "beta": 91.1}, "sites": [["Pt", "1a", 0, 0, 0], ["Ge", "1e", 0.5, 0.5, 0], ["S", "2m", 0.3325, 0, 0.2396], ["S", "2n", 0.1613, 0.5, 0.7718]], "relaxed_in": "r²SCAN+rVV10", "starting_structure": "a calculated one from the Open Quantum Materials Database"}, "values": {"refractive_index_at_long_wavelengths": 3.14, "electronic_permittivity": 9.87, "refractive_index_at_589_nm": 3.75, "refractive_index_at_589_nm_by_polarisation": {"at 18° from c": 3.51, "at 17° from a": 3.83, "along b": 3.9}, "birefringence_at_long_wavelengths": 0.355, "birefringence_at_589_nm": 0.386, "abbe_number": null, "onset_of_direct_absorption_at_1_per_μm_eV": 2.17, "onset_above_band_gap_eV": 0.35, "onset_of_direct_absorption_at_10_per_μm_eV": 2.36, "direct_absorption_at_589_nm_per_μm": 0, "efficiency_of_an_ideal_solar_cell_0.5_μm_thick_by_direct_absorption_percent": 15.5}, "ground_state": {"method": "r²SCAN+rVV10", "program": "dft", "energy_above_hull_meV_per_atom": 13, "magnetic_order": "none"}, "notes_on_the_results": {"notes": ["Every transition is moved up by 0.59 eV, which makes the least direct gap 2.15 eV, as in HSE06. The band gap in HSE06 is 1.82 eV, and without phonons nothing is absorbed between the two.", "The transition across r²SCAN+rVV10's least direct gap, at a point near k = (0.2, 0.22, −0.13), is weak: its Kane energy 2|p|²/m is 0.70 eV, as a mean over polarisations. The first transition at that point whose mean Kane energy is 1 eV or more lies 0.39 eV higher.", "Some polarisation reaches 1 per μm at 2.15 eV, and at 2.25 eV all of them do, a spread of 0.10 eV. The first polarisation lies at 18° from c and the last at 5° from a, 79° apart.", "Up to 9 eV, the mean ε₂, smoothed by 0.1 eV, has peaks of 15 at 3.6 eV and 8.6 at 7.1 eV.", "The mean index rises by 0.2602 from 656 to 486 nm, for an Abbe number of 10.6, which doesn't count, since the crystal absorbs at or near those wavelengths.", "Sunlight (AM1.5G) offers 19.1 mA/cm² above the band gap of 1.82 eV, of which a film 500 nm thick on a mirror, with no reflection at its front, absorbs 11.2 by direct transitions. With only the radiative loss of a perfect absorber with that gap, a film's efficiency would be 15.5%. With so indirect a gap a real film also absorbs with a phonon's help, as silicon does, and could be far more efficient.", "Spin–orbit coupling, which is left out, widens the band gap by 0.05 eV, but hardly changes the least direct one.", "The remaining notes are on the crystal's structure and ground state.", "The crystal's relaxation moved far from the starting structure."]}, "run_times": {"this_property": ["HSE06 single point with band energies (6 atoms, 128 k-points, bands at 7 k-points): 13 s on 16 vCPUs (AMD EPYC).", "r²SCAN+rVV10 single point with independent-particle optics (6 atoms, 144 k-points, 72-point k-mesh for the optics, 57 bands, k·p interpolation between the k-points): 21 s on 4 vCPUs (AMD EPYC).", "r²SCAN+rVV10 single point with independent-particle optics (6 atoms, 144 k-points, 1 k-point for the optics, 16 empty bands): 13 s on 4 vCPUs (AMD EPYC).", "Together these used 5.7 vCPU-minutes."]}}